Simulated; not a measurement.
{"formula": "YFeO3", "space_group": "Pnma", "property": "a calculation that gave no result", "of": "the optical frequencies, with the atoms that move in each", "method": {"name": "lattice dynamics at Γ, starting from the crystal as relaxed in vdW-DF2", "program": "VASP 6.6.1", "in_general": "The harmonic frequencies at the zone centre of the primitive cell are calculated in the ground state's own method and magnetic order, for a metal or an insulator. They leave out the longitudinal shift, anharmonicity and the rest of the zone, so they can't show that a crystal is stable. Against 15 or more crystals' measurements, r²SCAN's and HSE06's highest frequency was typically 2 or 3% off, more if soft. Our DFT code gives the force constants, or VASP the forces on displaced atoms, from which our own scripts take them. The scripts impose the crystal's symmetry and the acoustic sum rule, and find the modes."}, "notes": ["Its times may leave out other runs that it had begun."], "structure": {"cell": {"a": 5.75, "b": 7.776, "c": 5.381}, "sites": [["Y", "4c", 0.0718, 0.25, 0.4813], ["Fe", "4a", 0, 0, 0], ["O", "4c", 0.4562, 0.25, 0.6168], ["O", "8d", 0.1924, 0.5594, 0.6925]], "relaxed_in": "vdW-DF2", "starting_structure": "a measured one from the Crystallography Open Database"}, "notes_on_the_results": {"notes": ["It was stopped before it finished."]}, "run_times": {"this_calculation": ["VASP, vdW-DF2 forces in one displaced cell for Γ phonons, 4 runs (20 atoms, 180 k-points, spin-polarised): 3.0 to 3.8 h each on 16 vCPUs, summing to 14 h.", "VASP, vdW-DF2 forces in one displaced cell for Γ phonons, unfinished (20 atoms, 180 k-points, spin-polarised): 4.0 h on 16 vCPUs (Intel Xeon).", "Together these used 285 vCPU-hours."]}}